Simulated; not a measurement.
{"material": "amorphous Sb₂₉Ge₂₆Te₄₀Se₅", "family": "selector and phase-change alloys", "design": {"base": "Te", "second": "Se", "second_percent": 5, "third": "Sb", "third_percent": 29, "fourth": "Ge", "fourth_percent": 26}, "nominal_atomic_percent": {"Ge": 26.0, "Sb": 29.0, "Se": 5.0, "Te": 40.0}, "method": "One cell of this glass, which learned potentials quenched from the melt and DFT then relaxed. One cell's values scatter about the glass's. The melts were cooled under a load, which was chosen to bring six trial glasses near their measured densities. So fast a quench leaves more disorder than a real glass has, and the composition may really crystallise or unmix. VASP then calculated the cells in r²SCAN+rVV10 at one k-point, without spin. A cell counts as relaxed if no force is over 0.15 eV/Å. A learned potential proposes how the ions follow a strain or a field, and directions in which it slides are pinned. That can leave one cell's modulus a fifth too high. The moduli are Voigt's averages, an upper bound. Neighbours are counted within 0.4 Å of the sum of their covalent radii but not across four-membered rings, and their means are over the atoms. The mean bond length averages each kind of bond's median. The formation energy is from the elements' crystals and molecules, whose runs had their own cutoff and k-meshes, with no correction. The electrons' responses are plain r²SCAN's. The spectrum is of independent electrons on a finer mesh, with the empty bands raised by HSE06's shift. Tauc's line is fitted where α is 100,000 to 400,000 per cm. The index is at 1550 nm, from that spectrum alone. The index leaves out the defects' absorption, below the Tauc gap or under 0.25 eV in r²SCAN. A nearly gapless cell's index can be a fifth from the others'.", "check_against_measurements": {"summary": "Against measurements on chalcogenide films and glasses, this method's mean error, and its root-mean-square error in a change, were: density 3% low and 4% (32 cases, and 1 with no value); Young's modulus 14% low and 20% (32 cases); index 7% high and 11% (18 cases); dielectric constant κ 4% high and 24% (8 cases, and 2 with no value); Tauc gap 22% low and 29% (27 cases). Over amorphous materials of all sorts, they were 1% high and 2% for 50 bond lengths, and 1% high and 13% for 53 coordination numbers. Between like materials the Tauc gap did no better than predicting no change. There were too few cases to judge dielectric constant κ. No formation energy or thermal conductivity was compared.", "properties": {"density": {"bar": "met", "least_change_taken_as_resolved": "10%"}, "Young's modulus": {"bar": "missed, with an error in a change of 20%, against a bar of 13% and 44% for predicting no change", "least_change_taken_as_resolved": "22%"}, "refractive index": {"bar": "missed, with an error in a change of 11%, against a bar of 3.5% and 22% for predicting no change", "least_change_taken_as_resolved": "13%"}, "mean bond length": {"bar": "missed, with an error in a change of 2.7% among films, against a bar of 2% and 22% for predicting no change", "least_change_taken_as_resolved": "4%"}, "mean coordination number": {"bar": "missed, with an error in a change of 13% (15% among films), against a bar of 10% and 69% for predicting no change", "least_change_taken_as_resolved": "17%"}}, "failed": {"Tauc gap, between like materials": "an error in a change of 29%, against a bar of 9% and 24% for predicting no change"}}, "atoms_in_the_cell": {"Ge": 27, "Sb": 30, "Se": 5, "Te": 41}, "density_g_per_cm3": 5.601, "youngs_modulus_gpa": 24.887, "mean_coordination": 2.854, "mean_bond_length_angstrom": 2.752, "formation_energy_ev_per_atom": 0.047, "static_dielectric_constant": 36.426, "refractive_index": 4.967, "tauc_gap_ev": 0.543, "bulk_modulus_gpa": 17.811, "shear_modulus_gpa": 9.821, "electronic_dielectric_constant": 19.386, "hse06_gap_between_levels_at_gamma_ev": 0.716, "failures": [], "structure_from_the_learned_potential": {"cubic_cell_side_angstrom": 14.744, "positions_angstrom": {"Ge": [[3.356, 6.813, 12.727], [7.983, 9.954, 7.533], [0.138, 6.291, 6.446], [0.015, 7.378, 0.443], [0.553, 3.904, 14.168], [11.238, 2.316, 6.686], [6.849, 8.17, 0.001], [2.446, 12.697, 2.489], [12.322, 4.031, 1.826], [14.636, 10.143, 3.235], [4.765, 7.747, 10.072], [3.467, 5.041, 7.44], [4.803, 14.516, 10.258], [3.927, 12.744, 14.182], [4.184, 0.587, 13.922], [5.252, 0.692, 5.963], [7.843, 6.656, 3.591], [4.564, 6.335, 5.567], [14.37, 7.754, 2.817], [2.455, 13.529, 10.73], [12.953, 5.353, 5.081], [7.994, 13.363, 14.073], [5.739, 8.999, 8.08], [10.152, 3.57, 3.194], [14.299, 6.109, 11.721], [3.503, 0.733, 4.195], [5.185, 9.827, 11.72]], "Sb": [[7.347, 2.806, 12.387], [10.337, 6.814, 9.528], [11.423, 9.935, 5.524], [13.547, 12.761, 11.763], [1.313, 3.811, 6.551], [9.644, 11.279, 13.275], [10.843, 1.622, 11.842], [13.229, 6.464, 9.201], [5.168, 4.055, 0.784], [9.641, 11.745, 10.382], [10.369, 14.528, 1.929], [2.312, 3.145, 3.803], [13.269, 11.722, 1.471], [5.54, 10.084, 3.775], [3.503, 12.343, 6.953], [0.127, 9.565, 13.699], [8.127, 4.588, 1.78], [6.611, 5.753, 9.695], [11.655, 13.768, 9.897], [9.015, 12.171, 3.132], [14.65, 0.796, 2.277], [13.249, 12.721, 7.735], [12.332, 9.723, 12.104], [5.104, 3.439, 8.795], [7.686, 12.595, 7.961], [6.772, 2.89, 6.438], [9.372, 3.526, 10.25], [0.349, 2.153, 8.823], [10.513, 9.573, 8.565], [12.686, 13.736, 3.45]], "Se": [[12.225, 7.038, 3.515], [1.161, 8.013, 11.85], [0.973, 4.192, 11.699], [13.647, 3.422, 3.794], [2.43, 11.862, 12.404]], "Te": [[2.701, 2.323, 0.511], [2.428, 10.112, 2.54], [9.293, 1.266, 4.134], [6.935, 6.508, 6.941], [9.317, 7.065, 1.291], [13.006, 5.775, 14.121], [6.464, 1.511, 0.323], [10.987, 10.239, 2.467], [4.689, 13.982, 2.339], [7.221, 11.024, 1.195], [5.214, 11.632, 9.141], [2.488, 6.912, 8.944], [11.693, 13.414, 13.805], [5.031, 3.929, 4.192], [6.424, 13.151, 5.4], [2.25, 6.034, 0.421], [10.373, 4.801, 5.647], [4.15, 2.005, 11.685], [1.385, 11.913, 8.878], [10.646, 7.405, 12.237], [13.007, 1.916, 0.276], [1.52, 13.697, 4.723], [0.434, 0.362, 11.577], [3.934, 9.285, 6.171], [9.808, 3.546, 13.742], [14.276, 10.153, 5.819], [13.559, 9.398, 9.579], [12.555, 3.411, 9.034], [14.046, 0.509, 6.75], [4.119, 9.081, 14.019], [0.956, 13.568, 0.495], [8.436, 0.115, 11.697], [1.539, 6.582, 4.111], [5.458, 7.486, 2.561], [8.141, 9.523, 4.952], [7.715, 9.026, 11.963], [8.992, 1.628, 8.142], [5.981, 12.602, 12.494], [6.154, 5.581, 13.316], [10.638, 12.608, 6.151], [3.459, 0.505, 7.871]]}}, "structure_relaxed_by_dft": {"cubic_cell_side_angstrom": 14.937, "positions_angstrom": {"Ge": [[3.33, 6.676, 12.841], [7.99, 10.063, 7.813], [0.17, 6.432, 6.476], [14.849, 7.362, 0.341], [0.613, 3.906, 14.262], [11.409, 2.392, 6.637], [6.88, 8.175, 14.817], [2.437, 12.885, 2.51], [12.485, 4.232, 1.92], [14.842, 10.26, 3.05], [4.872, 7.548, 9.811], [3.545, 5.018, 7.44], [4.82, 14.692, 10.491], [4.268, 13.016, 14.511], [4.369, 0.657, 14.229], [5.116, 0.586, 6.283], [7.963, 7.074, 3.497], [4.525, 6.354, 5.501], [14.509, 7.828, 2.745], [2.479, 13.819, 11.129], [13.091, 5.504, 5.175], [8.274, 13.775, 14.273], [5.787, 8.887, 7.906], [10.305, 3.697, 3.256], [14.563, 6.071, 11.714], [3.45, 0.607, 4.439], [5.384, 9.3, 11.496]], "Sb": [[7.561, 2.867, 12.455], [10.475, 7.02, 9.968], [11.582, 10.045, 5.498], [13.884, 13.025, 11.796], [1.302, 3.893, 6.576], [10.089, 11.712, 13.559], [11.088, 1.796, 11.879], [13.312, 6.535, 9.303], [5.402, 4.041, 0.911], [9.837, 11.825, 10.571], [10.581, 14.745, 1.899], [2.323, 3.022, 3.873], [13.501, 11.938, 1.37], [5.708, 10.348, 3.736], [3.367, 12.271, 7.373], [0.192, 9.568, 13.836], [8.097, 4.715, 2.158], [6.799, 5.667, 9.513], [11.801, 13.92, 10.039], [9.217, 12.482, 3.225], [14.761, 0.851, 2.351], [13.293, 12.895, 7.799], [12.58, 10.028, 12.366], [5.167, 3.407, 8.842], [7.419, 12.646, 8.485], [6.805, 2.682, 6.553], [9.498, 3.467, 10.165], [0.268, 2.147, 8.71], [10.817, 9.679, 8.774], [12.872, 13.849, 3.425]], "Se": [[12.376, 7.202, 3.577], [1.125, 8.039, 11.943], [1.156, 4.249, 11.786], [13.761, 3.561, 3.912], [2.576, 12.222, 12.902]], "Te": [[2.865, 2.421, 0.629], [2.43, 10.296, 2.255], [9.673, 1.294, 4.196], [6.926, 6.596, 6.78], [9.364, 6.972, 1.114], [13.231, 5.69, 14.036], [6.706, 1.551, 0.371], [11.162, 10.473, 2.549], [4.689, 14.144, 2.523], [7.369, 11.394, 1.394], [4.985, 11.599, 9.705], [2.491, 6.758, 9.109], [11.984, 13.778, 13.885], [5.004, 3.897, 4.27], [6.189, 13.141, 5.886], [2.215, 6.063, 0.372], [10.484, 4.923, 5.69], [4.284, 2.006, 11.959], [1.222, 12.127, 9.453], [10.767, 7.837, 12.625], [13.061, 2.016, 0.436], [1.582, 13.681, 4.884], [0.429, 0.49, 11.869], [3.875, 9.466, 6.197], [10.007, 3.814, 13.634], [14.413, 10.407, 5.671], [13.651, 9.514, 9.764], [12.723, 3.53, 9.07], [14.0, 0.512, 6.687], [4.183, 9.129, 13.797], [0.946, 13.892, 0.544], [8.697, 0.212, 11.897], [1.506, 6.742, 4.108], [5.509, 7.733, 2.424], [8.165, 9.875, 5.173], [7.908, 9.119, 11.847], [9.158, 1.49, 8.105], [6.246, 12.856, 12.771], [6.164, 5.697, 13.593], [10.762, 12.664, 6.349], [3.328, 0.397, 8.164]]}}, "run_times": ["melt and quench on a learned NEP in LAMMPS, and an anneal on PET-MAD-S 1.6, 6 runs (97 to 103 atoms): 900 to 1,346 s each on 4 vCPUs (AMD EPYC).", "r²SCAN+rVV10 relaxation in VASP, 6 runs (97 to 103 atoms): 828 to 1,877 s each on 16 vCPUs (AMD EPYC, Intel Xeon).", "r²SCAN response to a field in VASP, 2 runs (97 to 103 atoms): 2,304 to 3,425 s each on 16 vCPUs (AMD EPYC).", "r²SCAN+rVV10 force constants in VASP, 2 runs (97 to 103 atoms): 698 to 723 s each on 16 vCPUs (AMD EPYC).", "r²SCAN+rVV10 elastic constants in VASP, 6 runs (97 to 103 atoms): 764 to 1,810 s each on 16 vCPUs (AMD EPYC).", "HSE06 levels in VASP, 4 runs (97 to 103 atoms): 138 to 336 s each on 16 vCPUs (AMD EPYC).", "r²SCAN optical spectrum in VASP, 4 runs (97 to 103 atoms): 615 to 882 s each on 16 vCPUs (AMD EPYC).", "r²SCAN response to a field in VASP, with no result, 2 runs: 69 to 80 s each on 16 vCPUs (AMD EPYC)."]}